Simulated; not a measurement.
{"material": "amorphous Ca₄₀Zr₄₀Cu₂₀", "nominal_atomic_percent": {"Ca": 40.0, "Cu": 20.0, "Zr": 40.0}, "how_its_cells_were_made": "The learned potential PET-MAD-S 1.6 cooled 6 melts of about 100 atoms (starting temperature 1900 to 2200 K) at 21 to 24 K/ps, with its pressure corrected to DFT's, to 45% of their starting temperature, and then to 300 K in a few ps. VASP, in r²SCAN at one k-point, without spin, then relaxed each glass's atoms and volume at 0 K. So fast a quench leaves more disorder than a real glass has, and the composition may really crystallise or unmix.", "caution": "Some of these results are doubtful; see the notes after them.", "cell": "Number 4 of 6. One cell's values scatter about the glass's.", "atoms_in_the_cell": {"Ca": 40, "Cu": 20, "Zr": 40}, "structure": {"method": "A learned potential's quench, relaxed in r²SCAN by VASP.", "cubic_cell_side_angstrom": 14.078, "positions_angstrom": {"Ca": [[5.67, 6.93, 0.63], [7.44, 8.85, 3.37], [2.48, 11.95, 6.57], [9.53, 4.49, 8.36], [10.88, 7.83, 1.79], [7.49, 12.43, 4.24], [11.63, 1.64, 9.73], [12.52, 10.34, 13.59], [1.64, 8.25, 5.88], [7.92, 5.33, 3.52], [9.08, 10.85, 7.33], [8.3, 9.63, 13.71], [8.76, 11.61, 10.98], [5.55, 14.06, 6.66], [12.23, 12.04, 10.51], [7.35, 7.22, 7.26], [0.72, 8.12, 10.87], [5.44, 11.85, 9.49], [1.0, 8.0, 0.85], [10.61, 7.8, 5.6], [3.72, 8.52, 8.77], [12.65, 5.96, 12.91], [8.82, 5.89, 13.26], [13.33, 10.2, 3.55], [10.06, 11.52, 2.1], [11.41, 13.13, 5.18], [3.91, 9.3, 12.69], [13.59, 6.34, 4.0], [11.98, 3.21, 6.04], [13.06, 6.16, 8.14], [6.77, 3.37, 6.42], [1.84, 11.69, 10.13], [10.28, 7.89, 10.18], [11.19, 4.25, 2.12], [8.73, 0.4, 8.45], [13.06, 10.48, 7.38], [9.15, 1.56, 4.39], [5.33, 9.91, 5.95], [6.57, 8.03, 10.84], [3.62, 8.6, 2.98]], "Cu": [[0.26, 12.63, 5.03], [12.68, 4.21, 10.49], [10.52, 12.43, 13.37], [6.88, 14.04, 10.85], [3.49, 5.22, 1.59], [11.49, 13.07, 8.04], [3.08, 12.08, 12.74], [2.38, 5.79, 3.69], [10.43, 4.86, 11.01], [13.68, 3.57, 3.49], [7.9, 5.58, 10.37], [8.17, 12.45, 0.1], [1.27, 10.2, 12.89], [0.36, 12.3, 12.49], [0.84, 5.19, 10.69], [3.66, 6.45, 10.84], [1.92, 10.9, 3.86], [11.74, 1.64, 3.31], [5.22, 6.36, 3.51], [6.98, 2.64, 3.26]], "Zr": [[9.03, 0.47, 12.57], [8.28, 3.14, 11.42], [2.27, 5.61, 8.41], [0.3, 3.09, 12.45], [2.26, 11.36, 1.12], [4.85, 1.1, 3.47], [1.86, 13.67, 2.93], [8.47, 2.79, 0.41], [13.28, 13.17, 1.74], [3.71, 0.35, 11.54], [2.98, 2.66, 13.92], [4.18, 13.84, 0.83], [2.59, 5.45, 12.97], [4.25, 6.0, 6.08], [2.18, 2.56, 2.87], [0.68, 0.75, 10.58], [7.22, 0.36, 1.58], [0.86, 4.7, 1.23], [4.23, 12.13, 3.5], [5.54, 3.46, 1.3], [14.05, 0.11, 7.5], [0.64, 3.05, 8.62], [12.55, 0.15, 13.03], [6.06, 1.48, 13.03], [1.43, 4.03, 5.69], [3.74, 3.31, 7.51], [5.81, 12.39, 12.79], [1.39, 0.16, 13.8], [4.36, 3.96, 4.2], [3.03, 3.32, 10.65], [13.47, 2.02, 1.15], [10.53, 0.58, 1.16], [5.78, 11.19, 1.28], [5.81, 2.19, 9.88], [2.86, 0.75, 8.75], [5.38, 5.15, 9.25], [2.56, 1.18, 5.6], [5.48, 4.3, 12.26], [13.89, 1.11, 4.5], [11.09, 2.77, 12.86]]}}, "density": {"method": "The volume that VASP's r²SCAN gave after the learned potential's quench.", "known_error": "Against 31 measured amorphous metals it was 3% high on average, and its root-mean-square error in a change was 9%.", "g_per_cm3": 3.88}, "resistivity": {"method": "Calculated by the Kubo–Greenwood formula, in r²SCAN without spin, by our plane-wave PAW DFT code, at 500 eV on a shifted 3×3×3 mesh. The formula's delta function is broadened to a half-width of 0.1 eV at 1/e of its height. The conductivity is averaged over the axes. The structure is VASP's relaxed one, with no thermal motion, so the temperature enters only by the Fermi function. Spin–orbit coupling, localisation beyond the cell, and a real sample's impurities, voids and surfaces are left out.", "known_error": "It narrowly missed our bar on 93 measured amorphous metals with under 40% of Mn, Fe and Co. It was about 10% low on average, and the root-mean-square error of the logarithm was 26% (32% among films), against 53% for one constant. By a split made afterwards, the 71 that are based on transition metals give 21% against 28%, with 83% of clearly different pairs in the right order, where our bar is 85%. All ten that measure over 300 µΩ cm came out at 0.4 to 0.7 of that. Only one of the 93 held nitrogen, and none was a boride or phosphide of an early transition metal.", "at_300_k_microohm_cm": 186.0, "at_other_broadenings_microohm_cm": {"0.05 eV": 192.0, "0.2 eV": 178.0, "0.4 eV": 174.0}, "notes_on_the_results": {"cautions": ["Among the checked alloys that were calculated at 100 to 200 µΩ cm, one constant did as well as this method (22%), so a small difference from another such alloy may not be real."]}}, "density_of_states": {"method": "Our sums over the same levels, in r²SCAN without spin, by our plane-wave PAW DFT code, each broadened by exp(−x²/s²) with s = 0.15 eV, and counting both spins.", "known_error": "It wasn't checked against measurements. A measured Sommerfeld coefficient is larger than the bare one, by the electrons' coupling to vibrations and spins.", "at_the_fermi_level_per_ev_and_atom": 0.95}, "notes_on_the_results": {"caution": ["Some or all of this alloy's cells have partly unmixed, into domains about as wide as a cell. So the values can depend on the cell's size, and needn't be a uniform glass's."]}, "run_times": ["r²SCAN ground state and Kubo–Greenwood sums in our DFT code (100 atoms): 1,206 s on 16 vCPUs (Intel Xeon)."]}